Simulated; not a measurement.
{"property": "migration barrier of a dopant or an impurity", "host": "ZnTe", "host_structure": "zinc-blende", "guest": "Fe", "defect": "interstitial Fe", "charge": 0, "unpaired_electrons": 2, "choice_of_charge": "A rough first look in r²SCAN tried the charges +3, +2, +1 and 0. This one was taken as the lowest of those over part of the gap. It needn't be the stable one at a given Fermi level.", "definition": "The highest point of the lowest path that was found on which the guest can travel without end in at least one direction, counted from the defect's lowest form (a form is a relaxed local minimum), at a fixed charge and spin. As for diffusion in equilibrium, the path needn't pass through that form, though a guest that starts there has to get out of it first. The guest may take a host atom's site while that atom stays beside it (within 3.3 Å for the lowest form, unless the path has a lower one, and about 4.7 Å on the way, or 0.3 Å more in the larger cell). It leaves out the energy to form the defect, and any trapping at others.", "method": "Plane-wave PAW DFT in our DFT code, on the host's r²SCAN lattice, with the supercell fixed and all atoms free. Forms were relaxed from many starts and joined by climbing-image elastic bands, in r²SCAN at 420 eV, in 64 sites with 2×2×2 k-points. The search then went on from its low forms and hops in 128 sites with one mean-value k-point. In all it took 156 relaxations and 63 bands in r²SCAN. r²SCAN's barrier is from single points on the deciding structures, at 520 eV with 2×2×2 k-points. HSE06's adds to each of those the change from r²SCAN to HSE06 in the 64-site cell, where both relaxed the forms and the bands. HSE06 had no search of its own. The number of unpaired electrons was held, and a path on which it changes could be lower. There is no zero-point, thermal, spin–orbit or added dispersion term.", "known_errors": "Against measured barriers of interstitials, r²SCAN missed 13 in covalent semiconductors, mostly silicon, by 0.11 eV on average (at worst 0.75 too low); 5 of H, Li and He in TiO₂, SnO₂ and In₂O₃ by 0.42 eV on average (at worst 1.15 too low); and 10 loosely measured ones, most in nitrides, by 0.43 eV on average (at worst 1.15 too low). HSE06 did about as well. None was of a halogen or in HfO₂, ZrO₂ or Al₂O₃, and a measured barrier can include trapping or be along a harder direction. The search can miss a lower form or path. A second one, with other random starts and twice the effort, moved 3 of 97 barriers by over 0.1 eV. VASP, on the same structures, came within 0.02 eV of 18 r²SCAN barriers of closed-shell defects in hosts with a gap, on average, and 0.11 at worst.", "doubts": ["Some of these results are doubtful; see the notes after them."], "migration_barrier_eV": {"r2SCAN": 0.47, "HSE06": 0.72}, "r2SCAN_barrier_is_for_travel": "in all three dimensions", "directions": {"about": "These are r²SCAN's as relaxed, and those by extent count from form A. Directions and planes are in the conventional cell, and stand for their equivalents, which together may span more dimensions than one path does. All but the lowest had a lighter search, and so are upper bounds.", "r2SCAN_barriers_by_extent_of_travel_eV": {"in all three dimensions": 0.49}, "if_it_never_rests_on_a_host_site": {"r2SCAN_barrier_eV": 0.31, "from_a_form_whose_r2SCAN_energy_is_eV": 0.18, "which_is": "Fe between the sites. Nearest to the guest are 4 Zn at 2.60 to 2.64 Å and 6 Te at 3.07 to 3.10 Å."}}, "path": {"about": "Structures and energies here are r²SCAN's as relaxed, before the final single points, and energies count from form A. A letter stands for all of a form's copies by symmetry, and a hop may be taken either way. Up to five of the lowest forms are listed, with those on the path. Other atoms than those named may lie well off their sites. A hop's end can differ from its form's energy, since with few k-points the copies do, and since nearly alike structures count as one form.", "forms": {"A": {"r2SCAN_energy_eV": 0.0, "is": "Fe on a site of Zn, with a displaced Zn atom 2.4 Å from it. Nearest to the guest are 1 Zn at 2.38 Å and 4 Te at 2.62 to 2.64 Å."}, "B": {"r2SCAN_energy_eV": 0.18, "is": "Fe between the sites. Nearest to the guest are 4 Zn at 2.60 to 2.64 Å and 6 Te at 3.07 to 3.10 Å."}, "C": {"r2SCAN_energy_eV": 0.22, "is": "Fe between the sites. Nearest to the guest are 3 Zn at 2.56 to 2.57 Å and 3 Te at 2.62 to 2.63 Å."}, "D": {"r2SCAN_energy_eV": 0.55, "is": "Fe on a site of Zn, with a displaced Zn atom 2.6 Å from it. Nearest to the guest are 1 Zn at 2.58 Å and 4 Te at 2.65 to 2.67 Å."}}, "hops": [{"hop": 1, "between": ["C", "B"], "largest_moves": "Fe by 1.7 Å", "r2SCAN_energies_along_it_eV": [0.22, 0.27, 0.4, 0.2, 0.19]}, {"hop": 2, "between": ["C", "C"], "largest_moves": "Fe by 1.6 Å", "r2SCAN_energies_along_it_eV": [0.22, 0.34, 0.49, 0.43, 0.33, 0.28], "is_the_highest": true, "its_moments_or_occupations_change_on_the_way": true}], "a_sequence_of_hops_that_repeats": [1, 2, 1], "at_the_highest_saddle": "Nearest to the guest are 1 Te at 2.44 Å, 3 Zn at 2.52 to 2.65 Å and 3 Te at 2.84 to 3.04 Å.", "r2SCAN_top_of_the_lowest_path_found_that_passes_through_A_as_relaxed_eV": 0.8}, "other_spins_with_energies_over_this_lowest_form": [{"unpaired_electrons": 4, "lowest_form_eV": {"r2SCAN": 0.13}, "top_of_its_path_eV": {"r2SCAN": 0.93}}], "r2SCAN_as_relaxed_by_sites_in_the_supercell_eV": {"64": 0.48, "128": 0.49, "64, for the larger cell's form and saddle": 0.48}, "structures": {"about": "The cells are the host's r²SCAN ones. The atoms are those within 4.5 Å of the guest, in Å from it, as r²SCAN relaxed them. The saddle needn't lie beside the lowest form.", "space_group": "F-43m (216)", "conventional_cell_ang": [[6.114, 0.0, 0.0], [0.0, 6.114, 0.0], [0.0, 0.0, 6.114]], "supercell_ang": [[0.0, 12.227, 12.227], [12.227, 0.0, 12.227], [12.227, 12.227, 0.0]], "lowest_form": ["Fe 0.00 0.00 0.00", "Zn -1.37 1.39 -1.36", "Te -1.41 -1.69 -1.42", "Te -1.41 1.42 1.69", "Te 1.70 1.42 -1.42", "Te 1.53 -1.52 1.52", "Zn -2.98 -0.28 -3.00", "Zn -2.98 3.00 0.29", "Zn 0.30 3.00 -3.00", "Zn -2.94 -3.19 0.10", "Zn -2.94 -0.11 3.19", "Zn 0.11 -3.19 -2.95", "Zn 0.11 2.95 3.20", "Zn 3.20 2.95 0.11", "Zn 3.20 -0.11 -2.95", "Zn 0.14 -3.10 3.10", "Zn 3.11 -3.10 0.12", "Zn 3.11 -0.12 3.10"], "highest_saddle": ["Fe 0.00 0.00 0.00", "Te -1.51 1.30 -1.40", "Zn 0.26 2.48 0.33", "Zn 0.28 -0.41 -2.52", "Zn -2.59 -0.42 0.36", "Te 1.86 0.91 1.95", "Te 1.86 -2.03 -1.00", "Te -1.12 -2.04 1.96", "Zn 3.48 -0.55 0.48", "Zn 0.38 -0.55 3.56", "Zn 0.38 -3.64 0.47"]}, "notes_on_the_results": {"doubts": ["The search reached its limit of time before it had tried every likely hop, so a lower path is likelier than usual.", "By HSE06's final energies the form with 4 unpaired electrons is 0.06 eV lower, but its own barrier failed a test. So this barrier may be an excited spin's."]}, "warnings_in_any_run_including_those_set_aside": {"cutoff_below_recommended": "The cutoff of 420 eV is below the recommended 500 eV.", "changed_orbitals": "An atom's p, d or f electrons moved to other orbitals or atoms between two SCF runs.", "neb_electronic_states": "The barrier may be based on energies from two different electronic states.", "neb_end_point": "The last end point has a residual force of 0.161 eV/Å, so the barrier from this end point is underestimated.", "barrier_in_doubt": "The path is highest at an end point, so it has no barrier, to the accuracy of force_tolerance.", "gap_may_close": "The band gap may be spurious or overestimated because this calculation uses exact exchange with too few k-points."}, "run_times": ["a first look at one charge, with several r²SCAN relaxations side by side, in our DFT code (65 atoms): 2,948 s on 16 vCPUs (AMD EPYC).", "a stretch of the search, which is many r²SCAN relaxations and elastic bands, in our DFT code, 17 runs (65 to 129 atoms): 1,544 to 9,945 s each on 32 vCPUs (AMD EPYC, Intel Xeon).", "r²SCAN single point, in our DFT code, 8 runs (65 atoms): 105 to 257 s each on 16 vCPUs (AMD EPYC, Intel Xeon).", "r²SCAN single point, at the higher cutoff and on the finer mesh, in our DFT code, 9 runs (129 atoms): 441 to 1,425 s each on 16 vCPUs (AMD EPYC).", "relaxations in r²SCAN and then in HSE06, in our DFT code, 3 runs (65 atoms): 991 to 1,244 s each on 16 vCPUs (AMD EPYC).", "elastic bands in r²SCAN and then in HSE06, with their ends' relaxations, in our DFT code, 12 runs (65 atoms): 2,247 to 7,359 s each on 32 vCPUs (AMD EPYC, Intel Xeon).", "HSE06 single point, in our DFT code, 2 runs (65 atoms): 919 to 1,972 s each on 16 vCPUs (AMD EPYC).", "relaxations in r²SCAN and then in HSE06, in our DFT code (65 atoms): 1,384 s on 32 vCPUs (AMD EPYC).", "HSE06 single point, in our DFT code (65 atoms): 702 s on 32 vCPUs (AMD EPYC)."]}